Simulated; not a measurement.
{"formula": "Li2BaIn2Sn2", "space_group": "R-3m", "property": "Mössbauer parameters", "of": {"nucleus": "119Sn"}, "method": {"name": "r²SCAN", "program": "dft", "known_error": "In our tests its isomer shifts missed 27 measured ones by 0.12 mm/s on average, and its splittings were typically a quarter off, and too large for tin(II)."}, "notes": ["The parameters are for atoms at rest. Velocities are for the γ ray of 23.87 keV. The splitting has the sign of eQVzz, for the excited level's tabulated quadrupole moment Q of −132 mb (Stone, IAEA, INDC(NDS)-0833, 2021).", "The isomer shift is against CaSnO₃ or SnO₂, from the density at the nucleus by a straight line that is fitted to the measured shifts of 27 sites. How well it ranks similar crystals hasn't been tested.", "Spin–orbit coupling is left out, which can move the gradients at and beside In and Sn. In our tests it moved some heavy elements' by next to nothing, and Bi's in Bi₂Se₃ by over half."], "values": {"sites": {"Sn": {"isomer_shift_mm_per_s": 2.09, "quadrupole_splitting_mm_per_s": 0.92, "Vzz_1e21_V_per_m2": -11.2, "asymmetry": 0, "Vzz_axis": "along c (towards a neighbouring Li)"}}}, "structure": {"cell": {"a": 4.801, "c": 28.21}, "sites": [["Li", "6c", 0, 0, 0.1474], ["Ba", "3a", 0, 0, 0], ["In", "6c", 0, 0, 0.4478], ["Sn", "6c", 0, 0, 0.2548]], "relaxed_in": "r²SCAN", "starting_structure": "a calculated one from the Alexandria database"}, "ground_state": {"method": "r²SCAN", "program": "dft", "energy_above_hull_meV_per_atom": 0, "magnetic_order": "none"}, "notes_on_the_results": {"notes": ["By Löwdin's projections, Sn's valence shell holds 1.36 s and 3.01 p electrons, of which the p orbital along the axis of Vzz holds 1.16 electrons, and the two across it 0.93 each on average. These counts move charge from anions to cations, so they compare only between sites with like neighbours, and to about 0.03 electron. In our tests such counts followed large changes of a gradient, but not always those of about 10%. In a few test crystals an s electron was worth about +3.6 mm/s of shift, and a p electron −0.4."]}, "run_times": {"this_property": ["r²SCAN single point with electric field gradients, 2 runs (7 atoms): 8 s (1,323 k-points) and 22 s (2,646 k-points) on 16 vCPUs (Intel Xeon).", "r²SCAN single point (7 atoms, 500 k-points): 18 s on 4 vCPUs (Intel Xeon).", "Together these used 9.2 vCPU-minutes."]}}